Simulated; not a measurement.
{"formula": "CaGa2S4", "space_group": "Cccm", "property": "vacancy", "of": {"defect": "Ga vacancy", "charge": 0}, "method": {"name": "r²SCAN supercell, relaxed in a fixed cell", "program": "dft", "known_error": "In 25 pure metals the vacancy's energy was 0.3 eV from the measured one on average and up to 1.1 eV off, and five vacancies other than O's in compounds with a gap were 0.2 to 1.1 eV too low; no alloy or metallic compound was checked, and of magnetic compounds only two oxides, whose O vacancies were 0.3 and 0.9 eV too high."}, "notes": ["It is in a supercell of 70 atoms that repeats every 10.2 Å.", "In the compound the chemical potential of Ga is at most its element's, and wherever it is lower, the vacancy costs less by as much.", "Only the neutral defect was calculated, though in a crystal with a gap a charged one may cost less.", "The remaining notes are on the crystal's structure and ground state.", "A real form can lie above another if it is made at high pressure or temperature. DFT can also misrank two forms, as r²SCAN puts rutile above anatase, and hcp Co above bcc.", "The gap in r²SCAN is typically 20 to 30% too narrow, by our tests."], "caution": "The crystal's structure or ground state is in some doubt; see the notes after the results.", "values": {"formation_energy_with_its_atom_put_in_its_element_eV": 5.05, "the_same_with_no_atom_moved_eV": 5.72, "element_as": "α-Ga (space group Cmce)", "change_of_net_moment_muB": 1.0}, "structure": {"cell": {"a": 6.01, "b": 10.151, "c": 10.178}, "sites": [["Ca", "4a", 0, 0, 0.25], ["Ga", "8l", 0.0015, 0.2661, 0], ["S", "8k", 0.25, 0.25, 0.1697], ["S", "8l", 0.227, 0.9187, 0]], "relaxed_in": "r²SCAN", "starting_structure": "a calculated one from the Materials Project"}, "ground_state": {"method": "r²SCAN", "program": "dft", "energy_above_hull_meV_per_atom": 18, "magnetic_order": "none"}, "notes_on_the_results": {"notes": ["Relaxing moves the nearest atoms: 4 S by between 0.73 Å inwards and 0.12 Å outwards. The only distance that shortens by 0.4 Å or more, to under 3.6 Å, is S–S, from 3.44 to 2.16 Å.", "The crystal's gap in r²SCAN is 3.06 eV, and the vacancy leaves 1.0 empty states in it, about 0.7 eV above the valence band, and 2.0 empty states in it, about 2.6 eV above the valence band. Its filled levels lie up to about 0.2 eV above the valence band.", "A learned potential (PET-OMat) gave DFT its first guess. It also pushed the atoms around this vacancy to look for other minima, and the lowest that it reached in that way led DFT to a higher form. Seven further starting structures for DFT had a new bond between two of the vacancy's anions, or one anion moved into the empty site. One of the first kind gave the lowest form. Also relaxed: the same site from a pushed guess, 0.18 eV higher (its largest move is S's 0.98 Å, its shortest new contact is S–S at 2.12 Å and its highest filled level lies about 0.4 eV above the valence band); the same site from its first guess, 0.29 eV higher (its largest move is S's 0.57 Å, its shortest new contact is S–S at 2.12 Å and its highest filled level lies about 0.3 eV above the valence band); the same site from a starting structure with bonded anions, 0.29 eV higher (its largest move is S's 1.05 Å and its shortest new contact is S–S at 2.14 Å).", "The remaining notes are on the crystal's structure and ground state.", "The crystal lies 18 meV per atom above another structure of this formula, one from the Materials Project in space group Fddd."]}, "run_times": {"this_property": ["The learned potential PET-OMat, relaxations of a supercell with a vacancy (69 atoms, 1 defect position): 54 s on 16 vCPUs (AMD EPYC).", "r²SCAN relaxation in a fixed cell, 21 runs (6 k-points): from 30 s (70 atoms, 5 steps) to 2.5 min (69 atoms, spin-polarised, 10 steps) on 16 vCPUs (AMD EPYC), summing to 26 min.", "r²SCAN single point, 23 runs (69 atoms, spin-polarised): from 34 s to 91 s (both of those: 6 k-points) on 16 vCPUs (AMD EPYC), summing to 19 min.", "r²SCAN single point, 2 runs (14 atoms): 9 s (30 k-points) and 11 s (75 k-points) on 4 vCPUs (AMD EPYC).", "Together these used 12 vCPU-hours.", "Its runs, timed or not, include those on the perfect crystal, but not any shared ones behind its element's energy."]}}